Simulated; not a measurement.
{"series": "Wet etching by HF, with 3 further water molecules: Si–OSiH₃, with OSiH₃ or CH₃ on the centre", "what_changes": "the number of CH₃ groups on the centre", "about": "These values are gathered from the members' own records, and the series may have further members that aren't given here. A pair of members is compared in the methods that have both. The methods disagree on it if two put it in opposite orders, each by more than any stated margin, and it's otherwise too close to tell if one is within that margin. Signs are counted likewise. A percentage is null where the mean size is within the margin. Agreement between methods doesn't show that they're right.", "quantities": [{"quantity": "the free-energy barrier at 25 °C, in kJ/mol, as the largest rise from the separate reactants, their complex or an intermediate", "methods_and_checks": ["Each cluster is a free molecule, whose name gives the bond that breaks after a dash, or as atoms 1 and 2 of its SMILES, and one step's rate isn't a film's etch rate. The functionals' values are def2-TZVPD single points by PySCF 2.15.1, in SMD water unless another continuum is named, on B3LYP-D4's structures, which a learned potential proposed, and with B3LYP-D4's vibrations. Any CCSD(T) is Psi4 1.11's DLPNO, with MP2's correction to the basis limit and ωB97M-V's solvation. The separate reactants are the cluster alone, and the etchant with its waters, each at 1 mol/L but for water, which is pure. Every method's barrier is along the path whose top is the lowest found by ωB97M-V, though it may start from a minimum beside that path, and every method's highest free energy is on that same path, which needn't be the lowest by the other methods. These calculations missed their check against measurements. ωB97M-V's barriers are 13 kJ/mol (17%) off on average for molecules in water, and order 49 of 53 clearly different pairs rightly, but its differences are about as far off as the measured ones are large. Against films' etch rates it's 27 kJ/mol (30%) off for Si, Ge and their compounds, and 44 (54%) too low for metals' oxides. It orders only 24 of 35 clear pairs of films rightly, and wrongly makes nitride faster than silica in dilute HF, and Ge slower than Si in H₂O₂."], "members": [{"member": "Si(OSiH₃)₃–OSiH₃", "note": "Associative.", "ωB97M-V": 65.1, "PBE0-D3(BJ)": 71.8, "r²SCAN-D4": 60.2, "LC-ωPBE-D3(BJ)": 68.8, "ωB97M-V in C-PCM": 77.7}, {"member": "Si(OSiH₃)₂(CH₃)–OSiH₃", "note": "Associative.", "ωB97M-V": 71.4, "PBE0-D3(BJ)": 74.7, "r²SCAN-D4": 64.0, "LC-ωPBE-D3(BJ)": 73.7, "CCSD(T)": 87.1, "ωB97M-V in C-PCM": 84.5}, {"member": "Si(OSiH₃)(CH₃)₂–OSiH₃", "note": "Associative.", "ωB97M-V": 89.6, "PBE0-D3(BJ)": 90.3, "r²SCAN-D4": 82.1, "LC-ωPBE-D3(BJ)": 90.5, "ωB97M-V in C-PCM": 101.1}, {"member": "Si(CH₃)₃–OSiH₃", "note": "Associative.", "ωB97M-V": 106.4, "PBE0-D3(BJ)": 111.9, "r²SCAN-D4": 102.2, "LC-ωPBE-D3(BJ)": 111.0, "CCSD(T)": 120.6, "ωB97M-V in C-PCM": 121.8}], "agreement": {"margin": 4.0, "all methods": {"on_each_member's_sign": {"agree": 4, "disagree": 0}, "on_each_pair's_order": {"agree": 5, "disagree": 0, "too_close_to_tell": 1}}, "PBE0-D3(BJ) against ωB97M-V": {"on_each_member's_sign": {"agree": 4, "disagree": 0}, "on_each_pair's_order": {"agree": 5, "disagree": 0, "too_close_to_tell": 1}, "mean_difference": 4.05, "mean_absolute_difference_as_percent_of_the_mean_size": 4.9, "mean_absolute_difference_in_changes_between_members_as_percent_of_their_mean_size": 14.2}, "r²SCAN-D4 against ωB97M-V": {"on_each_member's_sign": {"agree": 4, "disagree": 0}, "on_each_pair's_order": {"agree": 5, "disagree": 0, "too_close_to_tell": 1}, "mean_difference": -6.0, "mean_absolute_difference_as_percent_of_the_mean_size": 7.2, "mean_absolute_difference_in_changes_between_members_as_percent_of_their_mean_size": 8.7}, "LC-ωPBE-D3(BJ) against ωB97M-V": {"on_each_member's_sign": {"agree": 4, "disagree": 0}, "on_each_pair's_order": {"agree": 6, "disagree": 0}, "mean_difference": 2.88, "mean_absolute_difference_as_percent_of_the_mean_size": 3.5, "mean_absolute_difference_in_changes_between_members_as_percent_of_their_mean_size": 8.8}, "ωB97M-V in C-PCM against ωB97M-V": {"on_each_member's_sign": {"agree": 4, "disagree": 0}, "on_each_pair's_order": {"agree": 6, "disagree": 0}, "mean_difference": 13.1, "mean_absolute_difference_as_percent_of_the_mean_size": 15.8, "mean_absolute_difference_in_changes_between_members_as_percent_of_their_mean_size": 8.6}, "CCSD(T) against ωB97M-V": {"on_each_member's_sign": {"agree": 2, "disagree": 0}, "on_each_pair's_order": {"agree": 1, "disagree": 0}, "mean_difference": 14.9, "mean_absolute_difference_as_percent_of_the_mean_size": 16.8, "mean_absolute_difference_in_changes_between_members_as_percent_of_their_mean_size": 4.3}}}, {"quantity": "the path's highest free energy above the separate reactants at 25 °C, in kJ/mol", "methods_and_checks": ["Each cluster is a free molecule, whose name gives the bond that breaks after a dash, or as atoms 1 and 2 of its SMILES, and one step's rate isn't a film's etch rate. The functionals' values are def2-TZVPD single points by PySCF 2.15.1, in SMD water unless another continuum is named, on B3LYP-D4's structures, which a learned potential proposed, and with B3LYP-D4's vibrations. Any CCSD(T) is Psi4 1.11's DLPNO, with MP2's correction to the basis limit and ωB97M-V's solvation. The separate reactants are the cluster alone, and the etchant with its waters, each at 1 mol/L but for water, which is pure. Every method's barrier is along the path whose top is the lowest found by ωB97M-V, though it may start from a minimum beside that path, and every method's highest free energy is on that same path, which needn't be the lowest by the other methods. These calculations missed their check against measurements. ωB97M-V's barriers are 13 kJ/mol (17%) off on average for molecules in water, and order 49 of 53 clearly different pairs rightly, but its differences are about as far off as the measured ones are large. Against films' etch rates it's 27 kJ/mol (30%) off for Si, Ge and their compounds, and 44 (54%) too low for metals' oxides. It orders only 24 of 35 clear pairs of films rightly, and wrongly makes nitride faster than silica in dilute HF, and Ge slower than Si in H₂O₂."], "members": [{"member": "Si(OSiH₃)₃–OSiH₃", "ωB97M-V": 65.1, "PBE0-D3(BJ)": 71.8, "r²SCAN-D4": 60.2, "LC-ωPBE-D3(BJ)": 68.8, "ωB97M-V in C-PCM": 77.7}, {"member": "Si(OSiH₃)₂(CH₃)–OSiH₃", "ωB97M-V": 71.4, "PBE0-D3(BJ)": 74.7, "r²SCAN-D4": 64.0, "LC-ωPBE-D3(BJ)": 73.7, "CCSD(T)": 87.1, "ωB97M-V in C-PCM": 84.5}, {"member": "Si(OSiH₃)(CH₃)₂–OSiH₃", "ωB97M-V": 89.6, "PBE0-D3(BJ)": 90.3, "r²SCAN-D4": 82.1, "LC-ωPBE-D3(BJ)": 90.5, "ωB97M-V in C-PCM": 101.1}, {"member": "Si(CH₃)₃–OSiH₃", "ωB97M-V": 106.4, "PBE0-D3(BJ)": 111.9, "r²SCAN-D4": 102.2, "LC-ωPBE-D3(BJ)": 111.0, "CCSD(T)": 120.6, "ωB97M-V in C-PCM": 121.8}], "agreement": {"margin": 4.0, "all methods": {"on_each_member's_sign": {"agree": 4, "disagree": 0}, "on_each_pair's_order": {"agree": 5, "disagree": 0, "too_close_to_tell": 1}}, "PBE0-D3(BJ) against ωB97M-V": {"on_each_member's_sign": {"agree": 4, "disagree": 0}, "on_each_pair's_order": {"agree": 5, "disagree": 0, "too_close_to_tell": 1}, "mean_difference": 4.05, "mean_absolute_difference_as_percent_of_the_mean_size": 4.9, "mean_absolute_difference_in_changes_between_members_as_percent_of_their_mean_size": 14.2}, "r²SCAN-D4 against ωB97M-V": {"on_each_member's_sign": {"agree": 4, "disagree": 0}, "on_each_pair's_order": {"agree": 5, "disagree": 0, "too_close_to_tell": 1}, "mean_difference": -6.0, "mean_absolute_difference_as_percent_of_the_mean_size": 7.2, "mean_absolute_difference_in_changes_between_members_as_percent_of_their_mean_size": 8.7}, "LC-ωPBE-D3(BJ) against ωB97M-V": {"on_each_member's_sign": {"agree": 4, "disagree": 0}, "on_each_pair's_order": {"agree": 6, "disagree": 0}, "mean_difference": 2.88, "mean_absolute_difference_as_percent_of_the_mean_size": 3.5, "mean_absolute_difference_in_changes_between_members_as_percent_of_their_mean_size": 8.8}, "ωB97M-V in C-PCM against ωB97M-V": {"on_each_member's_sign": {"agree": 4, "disagree": 0}, "on_each_pair's_order": {"agree": 6, "disagree": 0}, "mean_difference": 13.1, "mean_absolute_difference_as_percent_of_the_mean_size": 15.8, "mean_absolute_difference_in_changes_between_members_as_percent_of_their_mean_size": 8.6}, "CCSD(T) against ωB97M-V": {"on_each_member's_sign": {"agree": 2, "disagree": 0}, "on_each_pair's_order": {"agree": 1, "disagree": 0}, "mean_difference": 14.9, "mean_absolute_difference_as_percent_of_the_mean_size": 16.8, "mean_absolute_difference_in_changes_between_members_as_percent_of_their_mean_size": 4.3}}}, {"quantity": "the free energy of the whole reaction with the neutral reagent, between separate molecules with no explicit water at 25 °C, in kJ/mol", "methods_and_checks": ["Each cluster is a free molecule, whose name gives the bond that breaks after a dash, or as atoms 1 and 2 of its SMILES, and one step's rate isn't a film's etch rate. The functionals' values are def2-TZVPD single points by PySCF 2.15.1, in SMD water unless another continuum is named, on B3LYP-D4's structures, which a learned potential proposed, and with B3LYP-D4's vibrations. Any CCSD(T) is Psi4 1.11's DLPNO, with MP2's correction to the basis limit and ωB97M-V's solvation. The separate reactants are the cluster alone, and the etchant with its waters, each at 1 mol/L but for water, which is pure.", "Against eight measured equilibria, ωB97M-V's net reactions are 28 kJ/mol (109%) too favourable for the four in which HF replaces a borate's OH, and 6 (47%) off on average for the rest.", "Against the NBS tables (Wagman et al., J. Phys. Chem. Ref. Data 11, Suppl. 2, 1982), ωB97M-V in SMD hydrates a lone HF 14 kJ/mol (43%) too weakly, and a water 4 kJ/mol (16%) too strongly, which by itself makes the side with HF too high."], "members": [{"member": "Si(OSiH₃)₃–OSiH₃", "ωB97M-V": -24.6, "PBE0-D3(BJ)": -21.9, "r²SCAN-D4": -27.3, "LC-ωPBE-D3(BJ)": -19.9, "CCSD(T)": -23.9, "ωB97M-V in C-PCM": -21.8}, {"member": "Si(OSiH₃)₂(CH₃)–OSiH₃", "ωB97M-V": -31.0, "PBE0-D3(BJ)": -27.9, "r²SCAN-D4": -33.5, "LC-ωPBE-D3(BJ)": -26.1, "CCSD(T)": -29.7, "ωB97M-V in C-PCM": -27.6}, {"member": "Si(OSiH₃)(CH₃)₂–OSiH₃", "ωB97M-V": -33.5, "PBE0-D3(BJ)": -30.7, "r²SCAN-D4": -35.9, "LC-ωPBE-D3(BJ)": -29.4, "CCSD(T)": -31.5, "ωB97M-V in C-PCM": -30.3}, {"member": "Si(CH₃)₃–OSiH₃", "ωB97M-V": -36.6, "PBE0-D3(BJ)": -34.0, "r²SCAN-D4": -38.8, "LC-ωPBE-D3(BJ)": -33.3, "CCSD(T)": -33.9, "ωB97M-V in C-PCM": -33.4}], "agreement": {"margin": 4.0, "all methods": {"on_each_member's_sign": {"agree": 4, "disagree": 0}, "on_each_pair's_order": {"agree": 4, "disagree": 0, "too_close_to_tell": 2}}, "PBE0-D3(BJ) against ωB97M-V": {"on_each_member's_sign": {"agree": 4, "disagree": 0}, "on_each_pair's_order": {"agree": 4, "disagree": 0, "too_close_to_tell": 2}, "mean_difference": 2.8, "mean_absolute_difference_as_percent_of_the_mean_size": 8.9, "mean_absolute_difference_in_changes_between_members_as_percent_of_their_mean_size": 4.2}, "r²SCAN-D4 against ωB97M-V": {"on_each_member's_sign": {"agree": 4, "disagree": 0}, "on_each_pair's_order": {"agree": 4, "disagree": 0, "too_close_to_tell": 2}, "mean_difference": -2.45, "mean_absolute_difference_as_percent_of_the_mean_size": 7.8, "mean_absolute_difference_in_changes_between_members_as_percent_of_their_mean_size": 4.2}, "LC-ωPBE-D3(BJ) against ωB97M-V": {"on_each_member's_sign": {"agree": 4, "disagree": 0}, "on_each_pair's_order": {"agree": 4, "disagree": 0, "too_close_to_tell": 2}, "mean_difference": 4.25, "mean_absolute_difference_as_percent_of_the_mean_size": 13.5, "mean_absolute_difference_in_changes_between_members_as_percent_of_their_mean_size": 14.0}, "CCSD(T) against ωB97M-V": {"on_each_member's_sign": {"agree": 4, "disagree": 0}, "on_each_pair's_order": {"agree": 4, "disagree": 0, "too_close_to_tell": 2}, "mean_difference": 1.68, "mean_absolute_difference_as_percent_of_the_mean_size": 5.3, "mean_absolute_difference_in_changes_between_members_as_percent_of_their_mean_size": 17.4}, "ωB97M-V in C-PCM against ωB97M-V": {"on_each_member's_sign": {"agree": 4, "disagree": 0}, "on_each_pair's_order": {"agree": 4, "disagree": 0, "too_close_to_tell": 2}, "mean_difference": 3.15, "mean_absolute_difference_as_percent_of_the_mean_size": 10.0, "mean_absolute_difference_in_changes_between_members_as_percent_of_their_mean_size": 4.7}}}]}